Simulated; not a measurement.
{"formula": "Y2Ir2Ga", "space_group": "Immm", "property": "relaxed structure and formation energy", "method": {"name": "r²SCAN", "program": "our DFT code", "known_error": "On alloys and other crystals with few anions or none in our tests, it missed measured formation enthalpies by 0.05 eV per atom and volumes by 1.5% on average. Its competing phases and elements may have used one too. Put on one zero, their energies agreed within 0.13 meV per atom in nine of ten, but about one magnetic run in fifty ended in another state."}, "notes": ["A learned potential took the relaxation's first steps, and DFT finished it. No distortion of lower symmetry was looked for, except any that an order of spins or orbitals brings, so the crystal may be unstable against one.", "The values with spin–orbit coupling rest on a further run, with no atom moved. All the others leave it out. In our tests on six compounds, our DFT code and VASP differed by 0.01 eV per atom on average in the coupling's effect on the formation energy.", "The hull is built from a list of measured and predicted phases of these elements, in the same method. Most of those were relaxed by a learned potential and then loosely by DFT, which in a few left the potential's cell as it was.", "In our tests the cohesive energies of 22 transition metals missed by 0.4 eV per atom on average, and a compound carries its elements' errors in proportion.", "The states at the Fermi level are averaged over about 0.1 eV.", "The formation energy is relative to hcp Y (ferromagnetic in r²SCAN, unlike the real metal; the moments lower that metal by about 40 meV per Y atom), fcc Ir and α-Ga.", "Our list of phases has no other structure of this formula, so none was compared."], "values": {"formation_energy_eV_per_atom": -0.942, "energy_above_hull_meV_per_atom": 0, "cohesive_energy_eV_per_atom": 6.01, "band_gap_eV": 0.0, "states_at_fermi_level_per_eV_per_atom": 0.5, "unenhanced_sommerfeld_coefficient_mJ_per_K2_per_mol_of_atoms": 1.18, "density_g_per_cm3": 10.44, "volume_Å3_per_atom": 20.1, "magnetic_order": "none", "formation_energy_with_spin_orbit_eV_per_atom": -0.929, "band_gap_with_spin_orbit_eV": 0.0, "states_at_fermi_level_with_spin_orbit_per_eV_per_atom": 0.49, "dimensions_of_bonding": 3, "is_polar": false, "nearest_neighbours_Å": {"Ir–Ga": 2.56, "Y–Ir": 2.95}, "neighbours": {"Y": "6 Ir (2 at 2.95 and 4 at 2.99 Å), 4 Ga (2 at 3.26 and 2 at 3.35 Å) and 5 Y (1 at 3.35 and 4 at 3.66 Å)", "Ir": "2 Ga at 2.56 Å, 2 Ir at 2.76 and 3.04 Å and 6 Y (2 at 2.95 and 4 at 2.99 Å)", "Ga": "4 Ir at 2.56 Å and 8 Y (4 at 3.26 and 4 at 3.35 Å) [icosahedron]"}, "lowest_mixture_of_other_formulas": [{"formula": "Y3Ir3Ga", "space_group": "Cmcm", "share_of_atoms": 0.7, "formation_energy_eV_per_atom": -0.911, "structure_is_by_analogy": true}, {"formula": "YIrGa", "space_group": "Pnma", "share_of_atoms": 0.3, "formation_energy_eV_per_atom": -0.944, "structure_is_from": "the Materials Project"}], "energy_above_that_mixture_meV_per_atom": -21}, "structure": {"cell": {"a": 4.119, "b": 5.8, "c": 8.415}, "sites": [["Y", "4i", 0, 0, 0.3009], ["Ir", "4g", 0, 0.2619, 0], ["Ga", "2b", 0, 0.5, 0.5]], "relaxed_in": "r²SCAN", "before_relaxation": {"source": "a calculated one, made by putting other elements into a structure from the Materials Project or the Crystallography Open Database and relaxing it with the learned potential PET-OMat", "space_group": "Immm", "cell": {"a": 4.178, "b": 5.775, "c": 8.444}, "sites": [["Y", "4i", 0, 0, 0.2986], ["Ir", "4g", 0, 0.2666, 0], ["Ga", "2b", 0, 0.5, 0.5]]}}, "notes_on_the_results": {"notes": ["The relaxed crystal is itself among the listed phases, one built by analogy with a form of Y₂Co₂Ga.", "No lower state came from starting with parallel or opposed spins."]}, "run_times": {"relaxation_and_ground_state": ["Our DFT code, r²SCAN single point, 9 runs: from 9 s (5 atoms, 360 k-points, light settings) to 27 s (10 atoms, 180 k-points, spin-polarised, light settings) on 4 vCPUs (AMD EPYC), summing to 2.3 min.", "Our DFT code, r²SCAN single point, 2 runs (10 atoms, 180 k-points, spin-polarised, light settings): 10 to 12 s each on 16 vCPUs (AMD EPYC).", "Our DFT code, r²SCAN relaxation (5 atoms, 576 k-points, 6 steps): 11 s on 16 vCPUs (AMD EPYC).", "Our DFT code, r²SCAN single point with band energies (5 atoms, 576 k-points, bands at 331 k-points): 32 s on 4 vCPUs (AMD EPYC).", "Our DFT code, r²SCAN single point with density of states (5 atoms, 256 k-points, 2,048-point k-mesh for the density of states): 13 s on 4 vCPUs (AMD EPYC).", "Our DFT code, r²SCAN+SOC single point with density of states (5 atoms, 256 k-points, 2,048-point k-mesh for the density of states): 16 s on 16 vCPUs (AMD EPYC).", "Together these used 25 vCPU-minutes."]}}